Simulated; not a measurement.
{"step": "CH2OH* → CHOH* + H*", "face": "θ-CuAl₂(001)", "about": "Part of a network of reactions for the thermal atomic layer deposition of CuAl2 on itself. The slab was cut from the crystal at rev-vdW-DF2's lattice (a = 6.044, c = 4.870 Å), and is 7.1 Å thick, with its lowest 55% of atoms held and Al outermost. In rev-vdW-DF2 it had the lowest surface energy of 29 endings of 9 low-index faces that aren't polar, each in its smallest cell, at chemical potentials midway between those of the film's equilibria with its two neighbouring solids. In rev-vdW-DF2's tests of this slab with Cl, CO and an adatom, a finer k-mesh than the energies' moved an energy of adsorption by up to 0.07 eV (5.8%), a wider cell (where the site was the same) by 0.02 eV (1.8%), and more held layers by 0.10 eV (8.0%), where the percentages are of those energies' mean size. The film is taken to be this form of the crystal, though it may grow in another, or be amorphous.", "method": "Plane-wave PAW DFT in our DFT code. rev-vdW-DF2 made the structures and vibrations, from starts that learned potentials proposed, and r²SCAN+rVV10, optB88-vdW and RPBE are single points on those structures. optB88-vdW is close kin to rev-vdW-DF2, so their agreement shows little, and RPBE has no dispersion, so it binds large fragments too weakly. A star marks what is adsorbed. Each fragment is alone in its cell on a clean face, where a film that grows is crowded and rough. Energies are electronic, with no zero-point energy unless they say so. The slab is Al64Cu24, with its lowest 48 atoms held, in a cell of 1.46 nm² by 22.5 Å, with a dipole correction. Its k-mesh is 3×3 for structures and 3×3 for energies, which are extrapolated from a Gaussian smearing of 0.2 eV. Each energy had a search for lower electronic states. rev-vdW-DF2's also tested for a magnet, and the other methods have spin only where it found one. Wavenumbers are with the slab held still, so by the reduced mass the stretch of a bond to one of its atoms is too low, by up to about half where that atom is much the lighter. Reactants and products are each at their lowest found, and apart, from runs that aren't among those timed here. Atoms count as bonded within 1.22 times the sum of their covalent radii plus 0.1 Å, and hollows of different stacking aren't told apart.", "search": "The learned potential PET-MAD began 18 scans and 40 guesses with the bonds half made, and refined the lowest, which it also tried at 24 other places. Another learned potential climbed from 32 copies of the lowest tops. DFT tried 2 of the lowest paths, and a lower one may exist. Moves between sites and conformers are taken to be faster than the step. One calculator jumped between all these structures, which is the likely cause of any warning on its trajectory's energy.", "known_errors": ["Against 15 barriers of small molecules on Ru, Rh, Ir and NiAl, derived from measurements (three are those of functionals that match molecular beams, one of them RPBE), the mean absolute error was 0.41 eV (46% of the mean size) in rev-vdW-DF2, 0.50 (55%) in r²SCAN+rVV10, 0.35 (39%) in optB88-vdW and 0.16 (18%) in RPBE. On average rev-vdW-DF2 put the 7 from the gas 0.56 eV (77%) too low, the 5 splittings on the surface 0.29 eV (31%) too low and the 3 recombinations 0.28 eV (22%) too high. In rev-vdW-DF2, 29 differences between them of over 0.2 eV (0.87 on average) were 58% off, and 86% had the right sign. So rev-vdW-DF2 missed our pass mark (0.2 eV and 25%, with differences under 50% off and 85% right in sign). RPBE met it. Trends between faces are barely tested. No measured case had a halogen, a precursor or a large ligand, or was on Mo or a silicide.", "A random 162 steps were searched again on PET-MAD alone, about three times as hard and from another seed. In rev-vdW-DF2 its top was over 0.1 eV lower (about 14% of a typical barrier) in 24, and that much higher in 11. Only 10 of the lower ones were converged saddles that lead to the products, and those were at most 0.5 eV lower.", "As a test of the program alone, VASP made r²SCAN+rVV10 single points on the same structures for 1099 steps of smaller fragments without spin. Its barriers differed from our DFT code's by a mean 0.004 eV (0.6% of their mean size), and by at most 0.03."], "outcome": "The top is a saddle that was converged on DFT's forces, with a negative curvature along its mode. DFT relaxations from its two sides gave the structures before and after it. Those could stop at 0.05 eV/Å, so either may be a shelf and no true minimum.", "top_above_the_reactants_eV": {"rev-vdW-DF2": 1.5, "r²SCAN+rVV10": 1.47, "optB88-vdW": 1.55, "RPBE": 1.64, "range": "0.17 eV, 11% of their mean size (0.08 eV without RPBE)"}, "reaction_energy_eV": {"rev-vdW-DF2": 0.03, "r²SCAN+rVV10": -0.06, "optB88-vdW": -0.02, "RPBE": 0.13, "range": "0.19 eV, of values near zero (0.09 eV without RPBE)", "signs": "differ, but only by RPBE's"}, "rates": {"about": "By transition-state theory, at kT/h over the highest in free energy of the top and the two sides, with no tunnelling, diffusion or count of equivalent paths. Where two fragments meet, a constant is per site, and is to be multiplied by both coverages. The adsorbate's atoms vibrate harmonically on a rigid slab, with imaginary modes and those under 50 cm⁻¹ raised to that, which understates the entropy of what is loosely bound.", "°C": [200, 300, 400], "forward": {"rev-vdW-DF2_zero_point_change_to_the_top_eV": -0.17, "rev-vdW-DF2_prefactor_over_the_top_at_300_°C_per_s": "4.1e+12", "log10_rate_constant_per_s": {"rev-vdW-DF2": [-1.6, 1.0, 2.7], "r²SCAN+rVV10": [-1.2, 1.2, 3.0], "optB88-vdW": [-2.1, 0.5, 2.3], "RPBE": [-3.1, -0.3, 1.7], "range": [1.9, 1.5, 1.3], "range_without_RPBE": [0.9, 0.7, 0.7]}}, "backward": {"rev-vdW-DF2_zero_point_change_to_the_top_eV": -0.04, "rev-vdW-DF2_prefactor_over_the_top_at_300_°C_per_s": "1.1e+13", "log10_rate_constant_per_s": {"rev-vdW-DF2": [-2.2, 0.5, 2.4], "r²SCAN+rVV10": [-2.8, 0.0, 1.9], "optB88-vdW": [-3.3, -0.5, 1.6], "RPBE": [-2.7, 0.1, 2.0], "range": [1.1, 1.0, 0.8], "range_without_RPBE": [1.1, 1.0, 0.8]}}}, "in_rev-vdW-DF2": {"apart": {"CH2OH*": "C to 1 Al; O to 1 Al", "CHOH*": "C to 2 Al; O to 1 Al", "H*": "H to 1 Al"}, "along_the_path": {"before": {"eV_against_the_top_on_the_structures_mesh": -1.46, "parting_C1–H2_Å": 1.1, "bonded": "C to 1 Al; O to 1 Al"}, "top": {"eV_against_the_top_on_the_structures_mesh": 0.0, "parting_C1–H2_Å": 1.62, "bonded": "C to 2 Al; H to 1 Al; O to 1 Al"}, "after": {"eV_against_the_top_on_the_structures_mesh": -1.14, "parting_C1–H2_Å": 2.76, "bonded": "C to 2 Al; H to 1 Al; O to 1 Al"}}, "at_the_top": {"bonds_to_the_slab_Å": {"C1–Al(s)": [2.04, 2.2], "H2–Al(s)": [1.7], "O4–Al(s)": [2.01]}, "own_bonds_Å": {"C1–H3": 1.1, "C1–O4": 1.48, "O4–H5": 0.99}, "bader_charge_e": -1.54, "bader_charges_e": {"C1": -0.55, "H2": -0.4, "H3": 0.06, "O4": -1.19, "H5": 0.55}, "work_function_eV": {"clean": 4.06, "with_it": 3.81}, "largest_move_of_a_slab_atom_Å": 0.28, "wavenumbers_cm-1": "1128i 159 207 257 314 462 523 716 808 913 1126 1225 1465 2988 3350", "structure_Å": "C1 0.00 0.00 1.48; H2 0.97 1.27 1.75; H3 -0.55 0.27 2.40; O4 1.04 -1.00 1.81; H5 1.73 -0.56 2.36; Al(s) -1.18 -0.68 -0.03; Al(s) 0.89 1.42 0.06; Al(s) 1.82 -1.78 0.13"}}, "run_times": ["a search for a fragment's poses with the learned potential PET-MAD (93 atoms): 161 s on 16 vCPUs (AMD EPYC).", "a search for a step's saddles with the learned potential PET-MAD (93 atoms): 601 s on 16 vCPUs (AMD EPYC).", "rev-vdW-DF2 search for a saddle and its ends in our DFT code, with the learned potential PET-MAD choosing the steps (93 atoms): 758 s on 16 vCPUs (AMD EPYC).", "rev-vdW-DF2 relaxation of a slab in our DFT code (88 atoms): 45 s on 16 vCPUs (AMD EPYC).", "rev-vdW-DF2 single point on a slab in our DFT code, with a search for lower electronic states, 3 runs (88 to 93 atoms): 23 to 221 s each on 16 vCPUs (AMD EPYC).", "r²SCAN+rVV10 single point on a slab in our DFT code, with a search for lower electronic states, 2 runs (88 to 93 atoms): 96 to 110 s each on 16 vCPUs (AMD EPYC).", "optB88-vdW single point on a slab in our DFT code, with a search for lower electronic states, 2 runs (88 to 93 atoms): 29 to 40 s each on 16 vCPUs (AMD EPYC).", "RPBE single point on a slab in our DFT code, with a search for lower electronic states, 2 runs (88 to 93 atoms): 28 to 33 s each on 16 vCPUs (AMD EPYC).", "searches for saddles and their ends with a learned potential, and not DFT (93 atoms): 25 s on one shared H100.", "rev-vdW-DF2 force constants of an adsorbate by finite differences in our DFT code (93 atoms): 903 s on 16 vCPUs (AMD EPYC)."]}